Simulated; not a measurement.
{"formula": "Cs2PuO2Cl4", "space_group": "C2/m", "property": "effective masses", "method": {"name": "r²SCAN+rVV10 without spin–orbit coupling or phonons, as the bare bands' conductivity masses, averaged over each edge's carriers at 300 K", "program": "The DFT code and BoltzTraP2 26.3.1"}, "notes": ["A carrier's mass is the harmonic mean over directions.", "The distance to the next band is the least at one k-point, among the states within 0.1 eV of the edge.", "A density-of-states mass is that of one band with both spins which would hold as many carriers.", "The moments are held in their order, which a real crystal may have lost at 300 K. Another order, even of nearly the same energy, can halve or double a heavy mass.", "Values are capped at 50 mₑ. A heavier mass is only rough, and the interpolation's noise can make it far too light.", "In reality an actinide's 5f bands are much changed by spin–orbit coupling and by correlation, which are left out, so the figures for any edge that is made of them are only a rough guide.", "Coordinates of k are in the reciprocal axes of the conventional cell.", "The remaining notes are on the crystal's structure and ground state.", "A partly filled 5f shell has several states in r²SCAN, and a calculation can end in one that is up to 0.1 eV per atom above the lowest, with another gap and another ranking of the magnetic orders.", "r²SCAN puts the filled 5f levels of plutonium too high and the empty ones too low, so the real gap may be much wider than r²SCAN's, as it was by 1.5 to 2 eV in our tests of three dioxides.", "r²SCAN+rVV10 can choose the wrong magnetic order, or give one to a crystal that really has none."], "caution": "Some of these results are doubtful; see the notes after them.", "structure": {"cell": {"a": 11.721, "b": 7.63, "c": 5.769, "beta": 99.93}, "sites": [["Cs", "4i", 0.3371, 0, 0.6833], ["Pu", "2a", 0, 0, 0], ["O", "4i", 0.115, 0, 0.2365], ["Cl", "8j", 0.1018, 0.2526, 0.7914]], "relaxed_in": "r²SCAN+rVV10", "starting_structure": "a measured one from the Crystallography Open Database"}, "values": {"electron_mass_mₑ": 16, "electron_masses_by_direction_mₑ": {"along b": 6.5, "along c": 35, "normal to the bc plane": "over 50"}, "electron_density_of_states_mass_mₑ": 10, "effective_density_of_conduction_states_at_300_K_per_cm3": 8.3e+20, "conduction_bottom_at": "zone-boundary point k = (0.5, 0.5, 0)", "distance_to_the_next_conduction_band_of_its_spin_eV": 0.16, "distance_to_the_conduction_bottom_of_the_other_spin_eV": 0.32, "hole_mass_mₑ": 3.4, "hole_masses_by_direction_mₑ": {"along b": 1.9, "at 33° from the normal to the ab plane": 4.1, "at 33° from a": 8.2}, "hole_density_of_states_mass_mₑ": 2.3, "effective_density_of_valence_states_at_300_K_per_cm3": 8.7e+19, "valence_top_at": "zone-boundary point k = (0, 0, 0.5)", "distance_to_the_next_valence_band_of_its_spin_eV": 0.38, "distance_to_the_valence_top_of_the_other_spin_eV": 0.45}, "ground_state": {"method": "r²SCAN+rVV10", "program": "dft", "energy_above_hull_meV_per_atom": 0, "magnetic_order": "ferromagnetic", "kind_of_order_is_decided_in_this_method": false}, "notes_on_the_results": {"notes": ["Electrons, whose edge lies at the zone-boundary point k = (0.5, 0.5, 0): 6.52 mₑ along b, 34.7 along c and 1900 normal to the bc plane, with a harmonic mean of 16.4. Their density-of-states mass, that of one band with both spins which would hold as many carriers as all their valleys do, is 10.3 mₑ. At the edge's own wavevector, the next band of its spin lies 0.27 eV higher. Among the states within 0.1 eV of the edge, that vertical distance falls to about 0.16 eV. The other spin's edge lies about 0.32 eV higher.", "The gap of these bands, 1.29 eV, is well under HSE06's, 2.73, so their edges may be other states than the real ones, or have other shapes.", "The remaining notes are on the crystal's structure and ground state.", "The ground state's moments on plutonium are the spins alone, without the orbital moments that spin–orbit coupling brings. The real moments on plutonium, and their order, may be quite different, or they may vanish.", "The magnetic order is undecided, since the lowest states are too close to rank with confidence.", "The gap depends on the order: in r²SCAN+rVV10 and on the same k-points, another state, with opposed spins and no net moment, has a gap that is 0.09 eV wider."], "on_the_method": {"known_error": "We have no test on magnets or on bands as narrow as its electrons' and holes', whose masses depend strongly on the functional, and whose real carriers often hop as small polarons."}}, "run_times": {"this_property": ["r²SCAN+rVV10 single point with band energies, 4 runs (9 atoms, 192 k-points, spin-polarised): from 22 s (bands at 67 k-points) to 74 s (bands at 320 k-points) on 16 vCPUs, summing to 3.4 min.", "BoltzTraP2, band interpolation and Boltzmann transport (9 atoms, 7 bands, 293 irreducible k-points): 5 s on 4 vCPUs (Intel Xeon).", "Together these used 54 vCPU-minutes."]}}